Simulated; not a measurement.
{"formula": "RuIrGa2", "space_group": "P4/mmm", "property": "Bader charges", "method": {"name": "r²SCAN, with Bader's analysis of the density", "program": "our DFT code", "known_error": "In our tests on over 100 crystals, our DFT code's and VASP's mean charges of an element differed by 0.01 e in the median, and by about 0.3 e at most, in perchlorates, where our DFT code's match a calculation with all the electrons."}, "notes": ["A Bader charge is not an oxidation state: in a salt it's usually smaller, and in an alloy it also counts how the atoms share the space.", "Our own script averages the atoms' charges, and gives any maximum of the density on a bond between two like atoms of a non-metal or metalloid to those atoms.", "Electrons between the atoms, as in an electride, count as an atom's unless the density has a maximum there.", "The values leave out spin–orbit coupling."], "values": {"mean_charges_e": {"Ru": -0.52, "Ir": -0.99, "Ga": 0.75}, "mean_basin_volumes_Å3": {"Ru": 16.0, "Ir": 18.1, "Ga": 10.2}}, "structure": {"cell": {"a": 4.249, "c": 3.014}, "sites": [["Ru", "1a", 0, 0, 0], ["Ir", "1c", 0.5, 0.5, 0], ["Ga", "2e", 0, 0.5, 0.5]], "relaxed_in": "r²SCAN", "starting_structure": "a calculated one from the Open Quantum Materials Database"}, "ground_state": {"method": "r²SCAN", "program": "our DFT code", "energy_above_hull_meV_per_atom": 17, "magnetic_order": "none"}, "notes_on_the_results": {"notes": ["The remaining notes are on the crystal's structure and ground state.", "The crystal lies 17 meV per atom above another structure of this formula, one from the Materials Project in space group Fm-3m."]}, "run_times": {"this_property": ["Our DFT code, r²SCAN single point with Bader charges (4 atoms, 3,630 k-points): 28 s on 4 vCPUs (Intel Xeon)."]}}